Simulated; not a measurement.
{"formula": "Sr3Pd7Al2", "space_group": "R-3m", "property": "electric field gradients and quadrupole couplings", "method": {"name": "r²SCAN", "program": "our DFT code", "known_error": "In our tests on 74 crystals, 83 quadrupole couplings of various elements lay typically 10% from the measured ones, and within 25% four times in five, though small ones can be far off."}, "notes": ["The gradients are for atoms at rest. Vzz is the tensor's principal value of largest size. A coupling is the size of eQVzz/h, for the isotope's tabulated quadrupole moment Q (Stone, IAEA, INDC(NDS)-0833, 2021). A site's number counts its element's sites in the structure's order."], "caution": "Some of these results are doubtful; see the notes after them.", "values": {"sites": {"Sr1": {"Vzz_1e21_V_per_m2": 6.4, "asymmetry": 0.0, "isotope": "87Sr", "quadrupole_coupling_size_MHz": 47.2, "highest_NQR_line_MHz": 7.87}, "Sr2": {"Vzz_1e21_V_per_m2": 0.39, "asymmetry": 0.0, "isotope": "87Sr", "quadrupole_coupling_size_MHz": 2.91, "highest_NQR_line_MHz": 0.485}, "Pd1": {"Vzz_1e21_V_per_m2": -8.93, "asymmetry": 0.0, "isotope": "105Pd", "quadrupole_coupling_size_MHz": 143, "highest_NQR_line_MHz": 42.8}, "Pd2": {"Vzz_1e21_V_per_m2": -11.2, "asymmetry": 0.23, "isotope": "105Pd", "quadrupole_coupling_size_MHz": 179, "highest_NQR_line_MHz": 53.1}, "Al": {"Vzz_1e21_V_per_m2": -2.95, "asymmetry": 0.0, "Vzz_axis": "along c", "isotope": "27Al", "quadrupole_coupling_size_MHz": 10.5, "highest_NQR_line_MHz": 3.14}}}, "structure": {"cell": {"a": 5.683, "c": 25.116}, "sites": [["Sr", "3a", 0, 0, 0], ["Sr", "6c", 0, 0, 0.1407], ["Pd", "3b", 0, 0, 0.5], ["Pd", "18h", 0.1653, 0.8347, 0.4087], ["Al", "6c", 0, 0, 0.3323]], "relaxed_in": "r²SCAN", "starting_structure": "a guess, made by putting other elements into another crystal's structure, and relaxing or resizing it with learned potentials"}, "ground_state": {"method": "r²SCAN", "program": "our DFT code", "energy_above_hull_meV_per_atom": 0, "magnetic_order": "none"}, "notes_on_the_results": {"notes": ["By Löwdin's projections, Al's p orbital along the axis of Vzz holds 0.82 electrons, and the two across it 0.65 each on average. These counts move charge from anions to cations, so they compare only between sites with like neighbours, and to about 0.03 electron. In our tests an imbalance of under 0.2 electron followed the gradient poorly.", "The gradient at Pd1 and Pd2 is what is left of large parts that cancel. In our repeats of gradients over 0.3 × 10²¹ V/m² that passed our other checks, our DFT code's and VASP's sizes differed by over a quarter at 3 of 36 sites of Pd and 12 of 55 of Pt.", "At Sr1, Sr2, Pd1 and Pd2, a coarser mesh of k-points may change the gradient by up to a quarter, or by 0.04 × 10²¹ V/m² where it is small."]}, "run_times": {"this_property": ["Our DFT code, r²SCAN single point with electric field gradients (12 atoms, 864 k-points): 11 s on 16 vCPUs (AMD EPYC).", "Our DFT code, r²SCAN single point with electric field gradients (12 atoms, 392 k-points): 19 s on 4 vCPUs (AMD EPYC).", "Our DFT code, r²SCAN single point (12 atoms, 392 k-points): 28 s on 4 vCPUs (AMD EPYC).", "Together these used 6.1 vCPU-minutes."]}}